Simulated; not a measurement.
{"series": "Ions by the loss of F from PdFX, in the gas", "what_changes": "the ligand X", "about": "These values are gathered from the members' own records, and the series may have further members that aren't given here. A pair of members is compared in the methods that have both. The methods disagree on it if two put it in opposite orders, each by more than any stated margin, and it's otherwise too close to tell if one is within that margin. Signs are counted likewise. A percentage is null where the mean size is within the margin. Agreement between methods doesn't show that they're right.", "quantities": [{"quantity": "the threshold at 0 K of dissociative attachment, with the electron on what is lost, in eV", "methods_and_checks": ["A threshold is the least energy that an electron has to bring for the parts at rest, with no barrier or resonance calculated, and a negative one means that the step gives out energy. Single points in PySCF, in a triple-zeta basis with diffuse functions (quadruple zeta for CCSD(T)), on ωB97X-D3(BJ) structures, with a shared spin–orbit shift and, unless the value is vertical, zero-point energy. A member may never have been made. Each ion has the lowest form that any start reached. Other isomers weren't searched for, and may lie lower. Thresholds of attachment aren't checked against measurements."], "members": [{"member": "e⁻ + PdCpF → PdCp + F⁻ (X = Cp)", "note": "The singlet of PdCpF lies too close to its triplet to be sure of its spin. PdCp keeps 1 imaginary mode, of up to 122i cm⁻¹, which pushing the atoms that way didn't remove.", "ωB97M-V": 0.25, "PBE0-D3(BJ)": 0.5, "r²SCAN-D4": 0.86, "B2GP-PLYP-D3(BJ)": 0.35, "CCSD(T)": 0.45}, {"member": "e⁻ + Pd(allyl)F → Pd(allyl) + F⁻ (X = allyl, allyl)", "ωB97M-V": 0.98, "PBE0-D3(BJ)": 1.11, "r²SCAN-D4": 1.4, "B2GP-PLYP-D3(BJ)": 1.16, "CCSD(T)": 1.29}, {"member": "e⁻ + PdF2 → PdF + F⁻ (X = F)", "note": "The singlet of PdF2 lies too close to its triplet to be sure of its spin.", "ωB97M-V": -0.4, "PBE0-D3(BJ)": -0.15, "r²SCAN-D4": 0.21, "B2GP-PLYP-D3(BJ)": -0.42, "CCSD(T)": -0.29}, {"member": "e⁻ + PdF(acac) → Pd(acac) + F⁻ (X = acac, acetylacetonato)", "ωB97M-V": 0.09, "PBE0-D3(BJ)": 0.24, "r²SCAN-D4": 0.54, "B2GP-PLYP-D3(BJ)": 0.08}, {"member": "e⁻ + PdF(hfac) → Pd(hfac) + F⁻ (X = hfac, hexafluoroacetylacetonato)", "ωB97M-V": -0.24, "PBE0-D3(BJ)": -0.09, "r²SCAN-D4": 0.24, "B2GP-PLYP-D3(BJ)": -0.28}], "agreement": {"margin": 0.05, "all methods": {"on_each_member's_sign": {"agree": 3, "disagree": 2}, "on_each_pair's_order": {"agree": 9, "disagree": 0, "too_close_to_tell": 1}}, "PBE0-D3(BJ) against ωB97M-V": {"on_each_member's_sign": {"agree": 5, "disagree": 0}, "on_each_pair's_order": {"agree": 10, "disagree": 0}, "mean_difference": 0.186, "mean_absolute_difference_as_percent_of_the_mean_size": 47.4, "mean_absolute_difference_in_changes_between_members_as_percent_of_their_mean_size": 10.5}, "r²SCAN-D4 against ωB97M-V": {"on_each_member's_sign": {"agree": 3, "disagree": 2}, "on_each_pair's_order": {"agree": 9, "disagree": 0, "too_close_to_tell": 1}, "mean_difference": 0.514, "mean_absolute_difference_as_percent_of_the_mean_size": 131.1, "mean_absolute_difference_in_changes_between_members_as_percent_of_their_mean_size": 16.6}, "B2GP-PLYP-D3(BJ) against ωB97M-V": {"on_each_member's_sign": {"agree": 5, "disagree": 0}, "on_each_pair's_order": {"agree": 10, "disagree": 0}, "mean_difference": 0.042, "mean_absolute_difference_as_percent_of_the_mean_size": 17.9, "mean_absolute_difference_in_changes_between_members_as_percent_of_their_mean_size": 17.2}, "CCSD(T) against ωB97M-V": {"on_each_member's_sign": {"agree": 3, "disagree": 0}, "on_each_pair's_order": {"agree": 3, "disagree": 0}, "mean_difference": 0.207, "mean_absolute_difference_as_percent_of_the_mean_size": 38.0, "mean_absolute_difference_in_changes_between_members_as_percent_of_their_mean_size": 14.5}}}, {"quantity": "the threshold at 0 K of dissociative ionisation, in eV", "methods_and_checks": ["A threshold is the least energy that an electron has to bring for the parts at rest, with no barrier or resonance calculated, and a negative one means that the step gives out energy. Single points in PySCF, in a triple-zeta basis with diffuse functions (quadruple zeta for CCSD(T)), on ωB97X-D3(BJ) structures, with a shared spin–orbit shift and, unless the value is vertical, zero-point energy. A member may never have been made. Each ion has the lowest form that any start reached. Other isomers weren't searched for, and may lie lower. The check that follows covers only the members that are marked as within it. On 16 measured thresholds of dissociative ionisation (of halomethanes, three hydrides and three carbonyls), ωB97M-V is off by a mean of 0.25 eV (2.1%), which passes the limit of 3% that was set beforehand, as do its trends."], "members": [{"member": "e⁻ + PdCpF → PdCp⁺ + F + 2 e⁻ (X = Cp)", "note": "The singlet of PdCpF lies too close to its triplet to be sure of its spin.", "ωB97M-V": 10.56, "PBE0-D3(BJ)": 10.55, "r²SCAN-D4": 10.86, "B2GP-PLYP-D3(BJ)": 10.47, "CCSD(T)": 10.73}, {"member": "e⁻ + Pd(allyl)F → Pd(allyl)⁺ + F + 2 e⁻ (X = allyl, allyl)", "ωB97M-V": 10.65, "PBE0-D3(BJ)": 10.68, "r²SCAN-D4": 11.04, "B2GP-PLYP-D3(BJ)": 10.74, "CCSD(T)": 10.87}, {"member": "e⁻ + PdF(acac) → Pd(acac)⁺ + F + 2 e⁻ (X = acac, acetylacetonato)", "ωB97M-V": 11.08, "PBE0-D3(BJ)": 10.93, "r²SCAN-D4": 11.06, "B2GP-PLYP-D3(BJ)": 10.95}, {"member": "e⁻ + PdF(hfac) → Pd(hfac)⁺ + F + 2 e⁻ (X = hfac, hexafluoroacetylacetonato)", "ωB97M-V": 11.99, "PBE0-D3(BJ)": 11.82, "r²SCAN-D4": 11.93, "B2GP-PLYP-D3(BJ)": 11.9}], "agreement": {"margin": 0.05, "all methods": {"on_each_member's_sign": {"agree": 4, "disagree": 0}, "on_each_pair's_order": {"agree": 5, "disagree": 0, "too_close_to_tell": 1}}, "PBE0-D3(BJ) against ωB97M-V": {"on_each_member's_sign": {"agree": 4, "disagree": 0}, "on_each_pair's_order": {"agree": 6, "disagree": 0}, "mean_difference": -0.075, "mean_absolute_difference_as_percent_of_the_mean_size": 0.8, "mean_absolute_difference_in_changes_between_members_as_percent_of_their_mean_size": 15.7}, "r²SCAN-D4 against ωB97M-V": {"on_each_member's_sign": {"agree": 4, "disagree": 0}, "on_each_pair's_order": {"agree": 5, "disagree": 0, "too_close_to_tell": 1}, "mean_difference": 0.152, "mean_absolute_difference_as_percent_of_the_mean_size": 1.7, "mean_absolute_difference_in_changes_between_members_as_percent_of_their_mean_size": 35.4}, "B2GP-PLYP-D3(BJ) against ωB97M-V": {"on_each_member's_sign": {"agree": 4, "disagree": 0}, "on_each_pair's_order": {"agree": 6, "disagree": 0}, "mean_difference": -0.055, "mean_absolute_difference_as_percent_of_the_mean_size": 0.9, "mean_absolute_difference_in_changes_between_members_as_percent_of_their_mean_size": 14.0}, "CCSD(T) against ωB97M-V": {"on_each_member's_sign": {"agree": 2, "disagree": 0}, "on_each_pair's_order": {"agree": 1, "disagree": 0}, "mean_difference": 0.195, "mean_absolute_difference_as_percent_of_the_mean_size": 1.8, "mean_absolute_difference_in_changes_between_members_as_percent_of_their_mean_size": 55.6}}}, {"quantity": "the threshold at 0 K of dissociative attachment, with the electron on what remains, in eV", "methods_and_checks": ["A threshold is the least energy that an electron has to bring for the parts at rest, with no barrier or resonance calculated, and a negative one means that the step gives out energy. Single points in PySCF, in a triple-zeta basis with diffuse functions (quadruple zeta for CCSD(T)), on ωB97X-D3(BJ) structures, with a shared spin–orbit shift and, unless the value is vertical, zero-point energy. A member may never have been made. Each ion has the lowest form that any start reached. Other isomers weren't searched for, and may lie lower. Thresholds of attachment aren't checked against measurements."], "members": [{"member": "e⁻ + PdCpF → PdCp⁻ (rearranged) + F (X = Cp)", "note": "PdCp⁻ has 2 stretched or broken Pd–C bonds (3.37 Å). So this value isn't comparable with an intact ion's. The singlet of PdCpF lies too close to its triplet to be sure of its spin.", "ωB97M-V": 2.37, "PBE0-D3(BJ)": 2.43, "r²SCAN-D4": 2.78, "B2GP-PLYP-D3(BJ)": 2.19, "CCSD(T)": 2.43}, {"member": "e⁻ + Pd(allyl)F → Pd(allyl)⁻ (rearranged) + F (X = allyl, allyl)", "note": "Pd(allyl)⁻ has 1 stretched or broken Pd–C bond (3.87 Å). So this value isn't comparable with an intact ion's.", "ωB97M-V": 3.52, "PBE0-D3(BJ)": 3.42, "r²SCAN-D4": 3.7, "B2GP-PLYP-D3(BJ)": 3.46, "CCSD(T)": 3.54}, {"member": "e⁻ + PdF(acac) → Pd(acac)⁻ + F (X = acac, acetylacetonato)", "ωB97M-V": 2.6, "PBE0-D3(BJ)": 2.77, "r²SCAN-D4": 3.22, "B2GP-PLYP-D3(BJ)": 2.5}, {"member": "e⁻ + PdF(hfac) → Pd(hfac)⁻ + F (X = hfac, hexafluoroacetylacetonato)", "ωB97M-V": 1.29, "PBE0-D3(BJ)": 1.42, "r²SCAN-D4": 1.83, "B2GP-PLYP-D3(BJ)": 1.14}], "agreement": {"margin": 0.05, "all methods": {"on_each_member's_sign": {"agree": 4, "disagree": 0}, "on_each_pair's_order": {"agree": 6, "disagree": 0}}, "PBE0-D3(BJ) against ωB97M-V": {"on_each_member's_sign": {"agree": 4, "disagree": 0}, "on_each_pair's_order": {"agree": 6, "disagree": 0}, "mean_difference": 0.065, "mean_absolute_difference_as_percent_of_the_mean_size": 4.7, "mean_absolute_difference_in_changes_between_members_as_percent_of_their_mean_size": 12.7}, "r²SCAN-D4 against ωB97M-V": {"on_each_member's_sign": {"agree": 4, "disagree": 0}, "on_each_pair's_order": {"agree": 6, "disagree": 0}, "mean_difference": 0.438, "mean_absolute_difference_as_percent_of_the_mean_size": 17.9, "mean_absolute_difference_in_changes_between_members_as_percent_of_their_mean_size": 21.0}, "B2GP-PLYP-D3(BJ) against ωB97M-V": {"on_each_member's_sign": {"agree": 4, "disagree": 0}, "on_each_pair's_order": {"agree": 6, "disagree": 0}, "mean_difference": -0.123, "mean_absolute_difference_as_percent_of_the_mean_size": 5.0, "mean_absolute_difference_in_changes_between_members_as_percent_of_their_mean_size": 5.9}, "CCSD(T) against ωB97M-V": {"on_each_member's_sign": {"agree": 2, "disagree": 0}, "on_each_pair's_order": {"agree": 1, "disagree": 0}, "mean_difference": 0.04, "mean_absolute_difference_as_percent_of_the_mean_size": 1.4, "mean_absolute_difference_in_changes_between_members_as_percent_of_their_mean_size": 3.5}}}]}